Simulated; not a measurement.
{"formula": "LaPtSbO6", "space_group": "P312", "property": "shifts of the vibrations at Γ with pressure", "method": {"name": "harmonic modes at Γ, from force constants by perturbation theory in r²SCAN, in cells with 2% less and more volume, with the shape and atoms relaxed", "program": "The DFT code, with our own scripts for the modes and their slopes", "known_error": "In our tests on 14 insulators without moments, half of 62 measured slopes, all under 10 cm⁻¹ per GPa, were met within 0.4, and nine in ten within 1.1."}, "notes": ["A Grüneisen parameter is −d ln ν/d ln V, and a slope is that times the frequency over the bulk modulus, both at zero pressure and 0 K.", "In our tests, two codes' Grüneisen parameters differed by up to 0.15 for lines above 170 cm⁻¹, and mostly by up to 0.4 for those from 90 to 150, and none under 90 was compared. For a line near 90 cm⁻¹ that pressure softens fast, they were −5.9 and −4.4.", "Polar modes are taken at their transverse frequencies.", "The values leave out spin–orbit coupling.", "The remaining notes are on the crystal's structure and ground state.", "In our tests on compounds of Rh, Ir, Pd, Pt or Au with oxygen or a halogen, the gap in r²SCAN was typically 30 to 50% narrower than HSE06's, which may itself be too wide."], "values": {"highest_mode_slope_cm-1_per_GPa": 5.2, "highest_mode_gruneisen_parameter": 1.11, "least_gruneisen_parameter_of_modes_from_50_cm-1": -0.5, "modes": [{"frequency_cm-1": 119, "symmetry": "E", "allowed_in": "Raman and infrared", "gruneisen_parameter": 2.7, "slope_cm-1_per_GPa": 2.2, "kinetic_energy_and_motion": "La 74%"}, {"frequency_cm-1": 122, "symmetry": "A2", "allowed_in": "infrared", "gruneisen_parameter": -0.5, "slope_cm-1_per_GPa": -0.4, "kinetic_energy_and_motion": "La 53%, Pt 26%, O 19%"}, {"frequency_cm-1": 181, "symmetry": "A2", "allowed_in": "infrared", "gruneisen_parameter": -0.22, "slope_cm-1_per_GPa": -0.3, "kinetic_energy_and_motion": "Sb 54%, Pt 21%"}, {"frequency_cm-1": 228, "symmetry": "E", "allowed_in": "Raman and infrared", "gruneisen_parameter": -0.21, "slope_cm-1_per_GPa": -0.3, "kinetic_energy_and_motion": "O 83%"}, {"frequency_cm-1": 249, "symmetry": "A2", "allowed_in": "infrared", "gruneisen_parameter": 1.17, "slope_cm-1_per_GPa": 2.0, "kinetic_energy_and_motion": "O 76%"}, {"frequency_cm-1": 282, "symmetry": "E", "allowed_in": "Raman and infrared", "gruneisen_parameter": 0.53, "slope_cm-1_per_GPa": 1.0, "kinetic_energy_and_motion": "Sb 53%, O 25%, Pt 22%"}, {"frequency_cm-1": 305, "symmetry": "E", "allowed_in": "Raman and infrared", "gruneisen_parameter": -0.21, "slope_cm-1_per_GPa": -0.4, "kinetic_energy_and_motion": "O 89%"}, {"frequency_cm-1": 332, "symmetry": "A1", "allowed_in": "Raman", "gruneisen_parameter": 0.16, "slope_cm-1_per_GPa": 0.4, "kinetic_energy_and_motion": "O 100%"}, {"frequency_cm-1": 497, "symmetry": "E", "allowed_in": "Raman and infrared", "gruneisen_parameter": 1.12, "slope_cm-1_per_GPa": 3.8, "kinetic_energy_and_motion": "O 90%; stretches Pt–O"}, {"frequency_cm-1": 522, "symmetry": "E", "allowed_in": "Raman and infrared", "gruneisen_parameter": 1.28, "slope_cm-1_per_GPa": 4.6, "kinetic_energy_and_motion": "O 94%; stretches Sb–O"}, {"frequency_cm-1": 532, "symmetry": "A2", "allowed_in": "infrared", "gruneisen_parameter": 1.19, "slope_cm-1_per_GPa": 4.3, "kinetic_energy_and_motion": "O 92%; stretches Sb–O"}, {"frequency_cm-1": 564, "symmetry": "A2", "allowed_in": "infrared", "gruneisen_parameter": 1.1, "slope_cm-1_per_GPa": 4.3, "kinetic_energy_and_motion": "O 81%; stretches Pt–O"}, {"frequency_cm-1": 591, "symmetry": "A1", "allowed_in": "Raman", "gruneisen_parameter": 1.01, "slope_cm-1_per_GPa": 4.1, "kinetic_energy_and_motion": "O 100%; stretches Pt–O and Sb–O"}, {"frequency_cm-1": 592, "symmetry": "E", "allowed_in": "Raman and infrared", "gruneisen_parameter": 1.12, "slope_cm-1_per_GPa": 4.5, "kinetic_energy_and_motion": "O 99%; stretches Pt–O"}, {"frequency_cm-1": 624, "symmetry": "E", "allowed_in": "Raman and infrared", "gruneisen_parameter": 1.18, "slope_cm-1_per_GPa": 5.1, "kinetic_energy_and_motion": "O 96%; stretches Sb–O"}, {"frequency_cm-1": 678, "symmetry": "A1", "allowed_in": "Raman", "gruneisen_parameter": 1.11, "slope_cm-1_per_GPa": 5.2, "kinetic_energy_and_motion": "O 100%"}], "bulk_modulus_GPa": 145, "percent_change_of_axes_for_1_percent_of_volume": {"a": 0.21, "c": 0.58}}, "structure": {"cell": {"a": 5.274, "c": 5.214}, "sites": [["La", "1a", 0, 0, 0], ["Pt", "1d", "1/3", "2/3", 0.5], ["Sb", "1f", "2/3", "1/3", 0.5], ["O", "6l", 0.3657, 0.0026, 0.2899]], "relaxed_in": "r²SCAN", "starting_structure": "a calculated one, made by putting other elements into a structure from the Materials Project or the Crystallography Open Database and relaxing it with the learned potential PET-OMat"}, "ground_state": {"method": "r²SCAN", "program": "dft", "energy_above_hull_meV_per_atom": 0, "magnetic_order": "none"}, "notes_on_the_results": {"notes": ["A separate calculation of its harmonic spectrum, by frozen waves, found no imaginary mode at its own wavevectors."]}, "run_times": {"this_property": ["r²SCAN relaxation in a fixed cell, 5 runs (9 atoms, 7×7×7 k-mesh): from 6 s (1 step) to 11 s (4 steps) on 16 vCPUs (AMD EPYC), summing to 41 s.", "r²SCAN DFPT Γ-point phonons with their ground state, 3 runs (9 atoms, 5×5×5 k-mesh): 14 to 18 s each on 16 vCPUs (Intel Xeon), summing to 48 s.", "Together these used 24 vCPU-minutes."]}}